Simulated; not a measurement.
{"material": "amorphous Ge₃₂Sb₂₇Se₄₁", "nominal_atomic_percent": {"Ge": 32.0, "Sb": 27.0, "Se": 41.0}, "how_its_cells_were_made": "A learned potential (a NEP) cooled 6 melts of about 100 atoms (starting temperature 1200 K) at 0.7 K/ps, under 0.3 GPa, and another, PET-MAD, annealed them. VASP, in r²SCAN+rVV10 without spin, then relaxed each glass's atoms and volume at 0 K. The melts were cooled under a load, which was chosen to bring six trial glasses near their measured densities. So fast a quench leaves more disorder than a real glass has, and the composition may really crystallise or unmix.", "cell": "Number 3 of 6. One cell's values scatter about the glass's.", "atoms_in_the_cell": {"Ge": 31, "Sb": 26, "Se": 40}, "structure": {"method": "A learned potential's quench, last relaxed in r²SCAN+rVV10 by our DFT code.", "cubic_cell_side_angstrom": 13.989, "positions_angstrom": {"Ge": [[8.92, 11.81, 0.87], [8.22, 9.96, 10.06], [3.91, 7.45, 3.8], [2.73, 13.76, 9.12], [3.53, 2.42, 6.32], [1.42, 4.27, 3.33], [12.83, 8.81, 11.38], [2.64, 11.16, 3.46], [4.91, 9.79, 8.92], [9.0, 5.76, 12.68], [2.95, 11.4, 0.99], [8.49, 3.5, 2.04], [1.79, 3.18, 8.0], [5.93, 7.05, 11.03], [1.66, 6.77, 2.91], [3.63, 13.26, 4.28], [3.55, 13.59, 13.55], [7.33, 5.55, 9.57], [9.49, 2.89, 8.57], [7.94, 0.44, 3.68], [4.85, 4.64, 12.73], [11.79, 4.96, 10.86], [7.93, 10.08, 6.36], [5.91, 2.08, 7.22], [9.66, 8.16, 11.78], [0.06, 13.11, 0.67], [6.18, 9.58, 2.08], [0.26, 5.45, 10.35], [6.62, 10.84, 4.3], [5.43, 2.6, 10.5], [6.28, 0.56, 1.87]], "Sb": [[9.55, 13.24, 7.01], [13.34, 2.03, 7.63], [12.01, 13.63, 5.52], [13.88, 0.07, 9.64], [1.88, 7.03, 0.27], [1.27, 3.82, 12.25], [11.48, 9.22, 6.22], [6.83, 2.51, 0.18], [8.38, 3.64, 11.04], [13.25, 12.13, 7.68], [2.2, 10.4, 11.28], [9.8, 8.01, 4.2], [12.06, 11.11, 4.09], [6.94, 7.54, 6.36], [8.28, 2.1, 5.83], [10.1, 5.34, 5.24], [7.5, 4.46, 4.35], [3.98, 3.79, 4.07], [0.66, 10.59, 5.13], [7.08, 13.47, 12.01], [10.63, 10.95, 8.37], [12.0, 4.71, 3.15], [12.11, 2.27, 0.34], [12.35, 7.62, 2.82], [0.92, 2.47, 1.31], [0.23, 7.69, 5.02]], "Se": [[6.16, 7.32, 2.94], [10.24, 0.66, 9.14], [3.58, 5.12, 0.79], [11.46, 8.84, 13.32], [6.68, 6.49, 13.29], [8.25, 9.42, 0.94], [2.3, 0.41, 5.91], [5.78, 12.97, 5.22], [12.95, 2.6, 11.8], [3.99, 0.86, 2.46], [4.2, 9.35, 0.61], [5.49, 4.25, 8.47], [11.29, 7.74, 9.9], [6.43, 12.5, 0.57], [4.03, 9.66, 4.85], [6.03, 0.6, 9.07], [9.88, 1.64, 2.65], [0.58, 10.79, 0.7], [13.63, 11.04, 10.97], [8.96, 11.82, 11.55], [13.84, 5.39, 13.89], [5.74, 9.46, 11.22], [2.59, 10.34, 8.69], [3.76, 6.18, 11.1], [4.88, 7.7, 7.9], [11.72, 4.09, 8.47], [1.48, 5.52, 8.28], [8.77, 12.18, 3.46], [9.76, 5.27, 0.98], [13.74, 4.26, 5.08], [6.61, 11.25, 8.13], [0.87, 7.66, 11.1], [8.78, 1.07, 13.18], [8.73, 6.81, 8.17], [3.85, 5.88, 5.64], [1.27, 0.13, 12.91], [0.62, 0.2, 2.72], [3.79, 12.53, 11.24], [2.75, 2.22, 10.05], [11.82, 13.66, 0.17]]}}, "density": {"method": "The volume that VASP's r²SCAN+rVV10 gave after the learned potential's quench.", "known_error": "It was about 4% under the measured density in 32 chalcogenide glasses and films.", "g_per_cm3": 5.2}, "thermal_conductivity": {"method": "Calculated by the harmonic theory of Allen and Feldman, in r²SCAN+rVV10 without spin, by our plane-wave PAW DFT code. That relaxed the cell's atoms again at its volume, to 0.003 eV/Å, and found its force constants by perturbation theory, at 300 eV and Γ. They were interpolated to 4×4×4 wavevectors, with the long-ranged forces of the Born charges. A mode's diffusivity sums its couplings to the others by the heat flux, and we gave that sum's delta function a Gaussian's standard deviation of 0.4 meV, which is four spacings of the lower half of the modes. The modes have Bose–Einstein statistics, and the structure is frozen at every temperature. Anharmonicity, the long free paths of sound waves, any electrons' heat and a film's interfaces are left out.", "known_error": "It usually reads low, and it failed its check on changes. For about 35 chalcogenide glasses and films at room temperature, it gave a median of about 0.75 of the measured value, and 0.6 to 1.15 for eight in ten. Most bulk selenides read about 0.7, as did Ge₂Sb₂Te₅, the best-measured film, while one laboratory's films and two Te-rich glasses mostly read high. It followed the changes among bulk Ge–Ga–Se glasses, but among like tellurides it did worse than assuming none. Other temperatures are unchecked, and many such glasses soften or crystallise below 600 K.", "at_300_k_w_per_m_k": 0.173, "along_x_y_and_z_at_300_k_w_per_m_k": [0.165, 0.186, 0.169], "by_temperature_w_per_m_k": {"100 K": 0.158, "150 K": 0.167, "200 K": 0.17, "250 K": 0.172, "300 K": 0.173, "400 K": 0.174, "500 K": 0.175, "600 K": 0.175}}, "dielectric_response": {"method": "Perturbation theory in r²SCAN+rVV10 by our DFT code, on one shifted k-point, with the ions' part from the harmonic modes at Γ. One soft mode can dominate that part in a cell.", "known_error": "These weren't checked against measurements, and defect levels in a quenched cell's gap can inflate them. In 99 chalcogenide cells the electronic constant was a median 6% above that of a method in VASP, and the static one 9%. In this cell, the program warned that the k-points may be too few for this response.", "electronic_dielectric_constant": 16.4, "static_dielectric_constant": 28.5, "mean_born_charges_e": {"Ge": 1.96, "Sb": 0.92, "Se": -2.11}}, "run_times": ["r²SCAN+rVV10 relaxation, perturbation theory with a field and Allen–Feldman sums in our DFT code (97 atoms): 1,125 s on 16 vCPUs (AMD EPYC)."]}